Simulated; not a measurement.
{"formula": "SnF4", "space_group": "I4/mmm", "property": "Seebeck coefficient against doping and temperature", "of": {"carriers": "electrons"}, "method": {"name": "Boltzmann equation at a constant relaxation time, on r²SCAN's bands with spin–orbit coupling and without rVV10", "program": "The DFT code and BoltzTraP2 26.3.1"}, "notes": ["BoltzTraP2 interpolated the bands from 184 k-points that symmetry leaves distinct, and misses further points near the edges by about 1 meV.", "Each mass is that of one parabolic band with as many electrons and the same conductivity or Seebeck coefficient.", "The values without an axis are for grains of all orientations side by side.", "While one sign of carrier conducts, the coefficient depends on how the relaxation time changes with energy, and not on its length. The second set of values has scattering in proportion to the density of states, which in doped crystals missed measurements by more, nearly always falling short, and sometimes had the wrong sign.", "The highest power factor is sought among the dopings of 10¹⁷ to 10²¹ per cm³ that give the coefficient the carriers' own sign, and leave the Fermi level within 0.5 eV of the gap.", "Doping only moves the Fermi level in the static crystal's bands, which is crude at 10²¹ per cm³. Phonon drag and polarons are left out, and whether the crystal can be so doped or so heated isn't calculated.", "The remaining notes are on the crystal's structure and ground state.", "The gap of a halide in r²SCAN+rVV10 is typically 25 to 35% too narrow, by our tests."], "caution": "Some of these results are doubtful; see the notes after them.", "structure": {"cell": {"a": 4.062, "c": 7.67}, "sites": [["Sn", "2a", 0, 0, 0], ["F", "4c", 0, 0.5, 0], ["F", "4e", 0, 0, 0.2462]], "relaxed_in": "r²SCAN+rVV10", "starting_structure": "a measured one from the Crystallography Open Database"}, "values": {"net_doping_per_cm3": [1e+18, 1e+19, 1e+20, 1e+21], "seebeck_coefficient_microvolt_per_K": {"300 K": [-421, -229, -77, null], "600 K": [-512, -316, -138, null], "900 K": [-565, -368, -182, null]}, "seebeck_coefficient_with_scattering_by_density_of_states_microvolt_per_K": {"300 K": [-372, -185, -52, null], "600 K": [-463, -268, -100, null], "900 K": [-516, -319, -138, null]}, "seebeck_coefficient_by_axis_microvolt_per_K": {"a": {"300 K": [-422, -230, -78, null], "600 K": [-513, -317, -139, null], "900 K": [-567, -370, -184, null]}, "c": {"300 K": [-420, -228, -76, null], "600 K": [-509, -313, -134, null], "900 K": [-560, -363, -176, null]}}, "conductivity_over_relaxation_time_1e18_per_ohm_m_s": {"300 K": [0.049, 0.49, 4.7, null], "600 K": [0.048, 0.48, 4.7, null], "900 K": [0.047, 0.46, 4.6, null]}, "conductivity_over_relaxation_time_by_axis_1e18_per_ohm_m_s": {"a": {"300 K": [0.052, 0.52, 5.1, null], "600 K": [0.051, 0.51, 5.0, null], "900 K": [0.051, 0.5, 5.0, null]}, "c": {"300 K": [0.042, 0.42, 4.0, null], "600 K": [0.04, 0.4, 3.9, null], "900 K": [0.039, 0.39, 3.7, null]}}, "fermi_level_above_the_conduction_band_bottom_eV": {"300 K": [-0.06, 0.01, 0.13, null], "600 K": [-0.18, -0.05, 0.11, null], "900 K": [-0.31, -0.13, 0.08, null]}, "conductivity_mass_in_electron_masses": {"300 K": [0.58, 0.58, 0.6, null], "600 K": [0.59, 0.59, 0.61, null], "900 K": [0.61, 0.61, 0.62, null]}, "seebeck_mass_in_electron_masses": {"300 K": [0.57, 0.57, 0.58, null], "600 K": [0.58, 0.58, 0.58, null], "900 K": [0.58, 0.58, 0.59, null]}, "highest_power_factor_over_relaxation_time_1e10_W_per_m_K2_s": {"300 K": 3.2, "600 K": 8.8, "900 K": 16}, "doping_at_that_power_factor_per_cm3": {"300 K": 4e+19, "600 K": 1e+20, "900 K": 2e+20}, "seebeck_coefficient_at_that_power_factor_microvolt_per_K": {"300 K": -131, "600 K": -130, "900 K": -132}, "gap_of_these_bands_eV": 4.23}, "ground_state": {"method": "r²SCAN+rVV10", "program": "dft", "energy_above_hull_meV_per_atom": 0, "magnetic_order": "none"}, "notes_on_the_results": {"notes": ["The bands have a gap of 4.23 eV, against a gap of 4.23 eV without spin–orbit coupling.", "Within 0.3 eV of their bottom, the conduction bands have minima at Γ (one valley).", "A null Seebeck coefficient at one doping is where the Fermi level would lie over 0.5 eV beyond the gap, which wasn't calculated.", "The remaining notes are on the crystal's structure and ground state.", "Learned potentials relaxed some other structures of this formula and put them higher, and DFT didn't calculate them, so one may still be lower."], "on_the_method": {"known_error": "In our only tests with gaps over 1 eV in r²SCAN, on three oxides and TiCoSb, whose gaps reach 2.2 eV, it fell short of all 14 measured coefficients, typically by a third."}}, "run_times": {"this_property": ["r²SCAN single point, 2 runs (5 atoms): 4 s (128 k-points) and 6 s (600 k-points) on 4 vCPUs (AMD EPYC).", "r²SCAN single point with band energies, 2 runs (5 atoms, 128 k-points): 5 s (bands at 7 k-points) and 7 s (bands at 90 k-points) on 4 vCPUs (AMD EPYC).", "r²SCAN+SOC single point with band energies, 2 runs (5 atoms, 128 k-points): 7 s (bands at 19 k-points) and 11 s (bands at 66 k-points) on 4 vCPUs (AMD EPYC).", "r²SCAN+SOC single point with band energies (5 atoms, 128 k-points, bands at 139 k-points): 7 s on 16 vCPUs (AMD EPYC).", "BoltzTraP2, band interpolation and Boltzmann transport (5 atoms, 6 bands, 184 irreducible k-points): 8 s on 4 vCPUs (AMD EPYC).", "BoltzTraP2, band interpolation and search for valleys (5 atoms, 6 bands, 184 irreducible k-points): 4 s on 4 vCPUs (AMD EPYC).", "Together these used 5.3 vCPU-minutes."]}}